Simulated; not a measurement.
{"material": "amorphous Ti₀.₉Zr₀.₁O₂ on 4H-SiC", "family": "amorphous insulators on GaN and silicon carbide", "design": {"channel": "4H-SiC", "host": "Ti", "guest": "Zr", "share": 0.1, "nitrogen": 0}, "what": "one periodic stack of amorphous Ti₀.₉Zr₀.₁O₂ and 4H-SiC(0001), with two interfaces", "formula": "Ti29Zr3C120H24O76Si120", "method": "Quenched from the melt with the learned potential PET-MAD, and partly relaxed in r²SCAN with the channel's inner planes held. The barriers use this stack's line-up, HSE06 edges for the channel, and dielectric-dependent PBE0 edges for the vibrating glass. The channel is two mirrored halves, whose backs are capped with hydrogen and face each other across a gap.", "check_against_measurements": {"summary": "Barriers for holes were compared with 18 photoemission values from three groups, mostly of simple oxides on GaN. A change of insulator within one group's values was 0.63 eV off, against 1.03 eV for predicting no change, but among the metal oxides alone it was hardly better than predicting no change. Barriers for electrons failed the same check (1.6 eV off, no better than no change), and oxynitrides, the interface's own dipole and the other properties are unchecked.", "properties": {"barrier for holes": {"bar": "missed, with an error in a change of 0.63 eV, where 0.5 was allowed and predicting no change gives 1.03", "least_change_taken_as_resolved": "0.65 eV"}}, "failed": {"barrier for electrons": "an error in a change of 1.63 eV, against a bar of 0.50 and 1.60 for predicting no change"}}, "caveats": ["The hybrid's gaps of these glasses can miss those of real films by about 2 eV either way. Silica's is 9.9 eV against a measured 8.9 (Afanas'ev and Stesmans, 2000), and MgO's barriers on GaN are 2.3 eV for holes and 0.1 for electrons, against a measured 1.2 and 2.8 (Supardan and colleagues, 2019)."], "caution": "Some of these results are doubtful; see the notes after them.", "quench_ps": 14.1, "barriers_ev": {"electrons": -0.531, "holes": 2.229}, "r2scan_gap_at_one_k_point_ev": 1.257, "largest_force_left_ev_angstrom": 0.038, "structure_from_learned_potential": {"lattice_angstrom": [[9.228, 5.328, 0.0], [-9.228, 5.328, 0.0], [0.0, 0.0, 44.961]], "sites_fractional": [["Si", 0.9976, 0.4987, 0.6104], ["Si", 0.166, 0.8365, 0.6103], ["Si", 0.9966, 0.9986, 0.6087], ["Si", 0.1665, 0.3369, 0.6101], ["Si", 0.3364, 0.6695, 0.6111], ["Si", 0.3348, 0.1658, 0.6114], ["Si", 0.4943, 0.4988, 0.6107], ["Si", 0.6652, 0.838, 0.6085], ["Si", 0.4977, 0.0008, 0.6101], ["Si", 0.668, 0.3392, 0.6112], ["Si", 0.8335, 0.6664, 0.6089], ["Si", 0.8352, 0.1701, 0.6076], ["C", 0.1668, 0.6679, 0.5974], ["C", 0.3324, 0.0005, 0.5954], ["C", 0.1671, 0.168, 0.5971], ["C", 0.3319, 0.5021, 0.5954], ["C", 0.4981, 0.8352, 0.5951], ["C", 0.4993, 0.3344, 0.5966], ["C", 0.6647, 0.6672, 0.5968], ["C", 0.8329, 0.002, 0.5941], ["C", 0.6656, 0.1695, 0.5966], ["C", 0.8337, 0.501, 0.5951], ["C", 0.9992, 0.8336, 0.595], ["C", 0.0013, 0.336, 0.5947], ["Si", 0.1668, 0.6668, 0.5545], ["Si", 0.3331, 0.0, 0.5538], ["Si", 0.1671, 0.1671, 0.5543], ["Si", 0.333, 0.5005, 0.5538], ["Si", 0.4991, 0.8335, 0.5536], ["Si", 0.4998, 0.3334, 0.5543], ["Si", 0.666, 0.6663, 0.5541], ["Si", 0.8333, 0.0003, 0.553], ["Si", 0.666, 0.1673, 0.5541], ["Si", 0.8334, 0.4999, 0.5536], ["Si", 0.0001, 0.8333, 0.5534], ["Si", 0.0006, 0.3342, 0.5533], ["C", 0.1667, 0.5, 0.5396], ["C", 0.3333, 0.8333, 0.5396], ["C", 0.1667, 1.0, 0.5396], ["C", 0.3333, 0.3333, 0.5396], ["C", 0.5, 0.6667, 0.5396], ["C", 0.5, 0.1667, 0.5396], ["C", 0.6667, 0.5, 0.5396], ["C", 0.8333, 0.8333, 0.5396], ["C", 0.6667, 1.0, 0.5396], ["C", 0.8333, 0.3333, 0.5396], ["C", 0.0, 0.6667, 0.5396], ["C", 0.0, 0.1667, 0.5396], ["Si", 0.1667, 0.5, 0.4975], ["Si", 0.3333, 0.8333, 0.4975], ["Si", 0.1667, 1.0, 0.4975], ["Si", 0.3333, 0.3333, 0.4975], ["Si", 0.5, 0.6667, 0.4975], ["Si", 0.5, 0.1667, 0.4975], ["Si", 0.6667, 0.5, 0.4975], ["Si", 0.8333, 0.8333, 0.4975], ["Si", 0.6667, 1.0, 0.4975], ["Si", 0.8333, 0.3333, 0.4975], ["Si", 0.0, 0.6667, 0.4975], ["Si", 0.0, 0.1667, 0.4975], ["C", 0.1667, 0.6667, 0.4835], ["C", 0.3333, 0.0, 0.4835], ["C", 0.1667, 0.1667, 0.4835], ["C", 0.3333, 0.5, 0.4835], ["C", 0.5, 0.8333, 0.4835], ["C", 0.5, 0.3333, 0.4835], ["C", 0.6667, 0.6667, 0.4835], ["C", 0.8333, 0.0, 0.4835], ["C", 0.6667, 0.1667, 0.4835], ["C", 0.8333, 0.5, 0.4835], ["C", 0.0, 0.8333, 0.4835], ["C", 0.0, 0.3333, 0.4835], ["Si", 0.1667, 0.6667, 0.4415], ["Si", 0.3333, 0.0, 0.4415], ["Si", 0.1667, 0.1667, 0.4415], ["Si", 0.3333, 0.5, 0.4415], ["Si", 0.5, 0.8333, 0.4415], ["Si", 0.5, 0.3333, 0.4415], ["Si", 0.6667, 0.6667, 0.4415], ["Si", 0.8333, 0.0, 0.4415], ["Si", 0.6667, 0.1667, 0.4415], ["Si", 0.8333, 0.5, 0.4415], ["Si", 0.0, 0.8333, 0.4415], ["Si", 0.0, 0.3333, 0.4415], ["C", 1.0, 0.5, 0.4276], ["C", 0.1667, 0.8333, 0.4276], ["C", 0.0, 0.0, 0.4276], ["C", 0.1667, 0.3333, 0.4276], ["C", 0.3333, 0.6667, 0.4276], ["C", 0.3333, 0.1667, 0.4276], ["C", 0.5, 0.5, 0.4276], ["C", 0.6667, 0.8333, 0.4276], ["C", 0.5, 1.0, 0.4276], ["C", 0.6667, 0.3333, 0.4276], ["C", 0.8333, 0.6667, 0.4276], ["C", 0.8333, 0.1667, 0.4276], ["Si", 1.0, 0.5, 0.3855], ["Si", 0.1667, 0.8333, 0.3855], ["Si", 0.0, 0.0, 0.3855], ["Si", 0.1667, 0.3333, 0.3855], ["Si", 0.3333, 0.6667, 0.3855], ["Si", 0.3333, 0.1667, 0.3855], ["Si", 0.5, 0.5, 0.3855], ["Si", 0.6667, 0.8333, 0.3855], ["Si", 0.5, 1.0, 0.3855], ["Si", 0.6667, 0.3333, 0.3855], ["Si", 0.8333, 0.6667, 0.3855], ["Si", 0.8333, 0.1667, 0.3855], ["C", 0.1667, 0.6667, 0.3715], ["C", 0.3333, 0.0, 0.3715], ["C", 0.1667, 0.1667, 0.3715], ["C", 0.3333, 0.5, 0.3715], ["C", 0.5, 0.8333, 0.3715], ["C", 0.5, 0.3333, 0.3715], ["C", 0.6667, 0.6667, 0.3715], ["C", 0.8333, 0.0, 0.3715], ["C", 0.6667, 0.1667, 0.3715], ["C", 0.8333, 0.5, 0.3715], ["C", 0.0, 0.8333, 0.3715], ["C", 0.0, 0.3333, 0.3715], ["H", 0.1667, 0.6667, 0.3477], ["H", 0.3333, 0.0, 0.3477], ["H", 0.1667, 0.1667, 0.3477], ["H", 0.3333, 0.5, 0.3477], ["H", 0.5, 0.8333, 0.3477], ["H", 0.5, 0.3333, 0.3477], ["H", 0.6667, 0.6667, 0.3477], ["H", 0.8333, 0.0, 0.3477], ["H", 0.6667, 0.1667, 0.3477], ["H", 0.8333, 0.5, 0.3477], ["H", 0.0, 0.8333, 0.3477], ["H", 0.0, 0.3333, 0.3477], ["Si", 0.0034, 0.504, 0.9999], ["Si", 0.1657, 0.8377, 0.9995], ["Si", 0.0015, 0.0024, 0.9996], ["Si", 0.1692, 0.3368, 0.0004], ["Si", 0.3322, 0.6677, 0.0004], ["Si", 0.3341, 0.169, 0.0003], ["Si", 0.4995, 0.5, 0.9998], ["Si", 0.6657, 0.8354, 0.9993], ["Si", 0.5008, 0.0042, 0.0003], ["Si", 0.6666, 0.3342, 0.9999], ["Si", 0.8321, 0.6667, 0.9999], ["Si", 0.8384, 0.1681, 0.0002], ["C", 0.1674, 0.6714, 0.014], ["C", 0.3334, 0.0025, 0.014], ["C", 0.1676, 0.1689, 0.0139], ["C", 0.3347, 0.5017, 0.0142], ["C", 0.4997, 0.8358, 0.0133], ["C", 0.5004, 0.3343, 0.0142], ["C", 0.6652, 0.6679, 0.0134], ["C", 0.8339, 0.9996, 0.0138], ["C", 0.6703, 0.1691, 0.0135], ["C", 0.834, 0.5004, 0.0135], ["C", 0.9984, 0.8347, 0.0136], ["C", 0.0026, 0.3364, 0.014], ["Si", 0.1667, 0.6677, 0.0559], ["Si", 0.3332, 0.0003, 0.056], ["Si", 0.1668, 0.167, 0.056], ["Si", 0.3336, 0.5001, 0.056], ["Si", 0.4999, 0.8338, 0.0557], ["Si", 0.5, 0.3335, 0.056], ["Si", 0.6662, 0.6669, 0.0557], ["Si", 0.8335, 0.9996, 0.0558], ["Si", 0.6675, 0.1673, 0.0558], ["Si", 0.8334, 0.4999, 0.0557], ["Si", 0.9996, 0.8336, 0.0558], ["Si", 0.0005, 0.3339, 0.056], ["C", 0.1667, 0.5, 0.0699], ["C", 0.3333, 0.8333, 0.0699], ["C", 0.1667, 1.0, 0.0699], ["C", 0.3333, 0.3333, 0.0699], ["C", 0.5, 0.6667, 0.0699], ["C", 0.5, 0.1667, 0.0699], ["C", 0.6667, 0.5, 0.0699], ["C", 0.8333, 0.8333, 0.0699], ["C", 0.6667, 1.0, 0.0699], ["C", 0.8333, 0.3333, 0.0699], ["C", 0.0, 0.6667, 0.0699], ["C", 0.0, 0.1667, 0.0699], ["Si", 0.1667, 0.5, 0.112], ["Si", 0.3333, 0.8333, 0.112], ["Si", 0.1667, 1.0, 0.112], ["Si", 0.3333, 0.3333, 0.112], ["Si", 0.5, 0.6667, 0.112], ["Si", 0.5, 0.1667, 0.112], ["Si", 0.6667, 0.5, 0.112], ["Si", 0.8333, 0.8333, 0.112], ["Si", 0.6667, 1.0, 0.112], ["Si", 0.8333, 0.3333, 0.112], ["Si", 0.0, 0.6667, 0.112], ["Si", 0.0, 0.1667, 0.112], ["C", 0.1667, 0.6667, 0.126], ["C", 0.3333, 0.0, 0.126], ["C", 0.1667, 0.1667, 0.126], ["C", 0.3333, 0.5, 0.126], ["C", 0.5, 0.8333, 0.126], ["C", 0.5, 0.3333, 0.126], ["C", 0.6667, 0.6667, 0.126], ["C", 0.8333, 0.0, 0.126], ["C", 0.6667, 0.1667, 0.126], ["C", 0.8333, 0.5, 0.126], ["C", 0.0, 0.8333, 0.126], ["C", 0.0, 0.3333, 0.126], ["Si", 0.1667, 0.6667, 0.168], ["Si", 0.3333, 0.0, 0.168], ["Si", 0.1667, 0.1667, 0.168], ["Si", 0.3333, 0.5, 0.168], ["Si", 0.5, 0.8333, 0.168], ["Si", 0.5, 0.3333, 0.168], ["Si", 0.6667, 0.6667, 0.168], ["Si", 0.8333, 0.0, 0.168], ["Si", 0.6667, 0.1667, 0.168], ["Si", 0.8333, 0.5, 0.168], ["Si", 0.0, 0.8333, 0.168], ["Si", 0.0, 0.3333, 0.168], ["C", 1.0, 0.5, 0.1819], ["C", 0.1667, 0.8333, 0.1819], ["C", 0.0, 0.0, 0.1819], ["C", 0.1667, 0.3333, 0.1819], ["C", 0.3333, 0.6667, 0.1819], ["C", 0.3333, 0.1667, 0.1819], ["C", 0.5, 0.5, 0.1819], ["C", 0.6667, 0.8333, 0.1819], ["C", 0.5, 1.0, 0.1819], ["C", 0.6667, 0.3333, 0.1819], ["C", 0.8333, 0.6667, 0.1819], ["C", 0.8333, 0.1667, 0.1819], ["Si", 1.0, 0.5, 0.224], ["Si", 0.1667, 0.8333, 0.224], ["Si", 0.0, 0.0, 0.224], ["Si", 0.1667, 0.3333, 0.224], ["Si", 0.3333, 0.6667, 0.224], ["Si", 0.3333, 0.1667, 0.224], ["Si", 0.5, 0.5, 0.224], ["Si", 0.6667, 0.8333, 0.224], ["Si", 0.5, 1.0, 0.224], ["Si", 0.6667, 0.3333, 0.224], ["Si", 0.8333, 0.6667, 0.224], ["Si", 0.8333, 0.1667, 0.224], ["C", 0.1667, 0.6667, 0.238], ["C", 0.3333, 0.0, 0.238], ["C", 0.1667, 0.1667, 0.238], ["C", 0.3333, 0.5, 0.238], ["C", 0.5, 0.8333, 0.238], ["C", 0.5, 0.3333, 0.238], ["C", 0.6667, 0.6667, 0.238], ["C", 0.8333, 0.0, 0.238], ["C", 0.6667, 0.1667, 0.238], ["C", 0.8333, 0.5, 0.238], ["C", 0.0, 0.8333, 0.238], ["C", 0.0, 0.3333, 0.238], ["H", 0.1667, 0.6667, 0.2618], ["H", 0.3333, 0.0, 0.2618], ["H", 0.1667, 0.1667, 0.2618], ["H", 0.3333, 0.5, 0.2618], ["H", 0.5, 0.8333, 0.2618], ["H", 0.5, 0.3333, 0.2618], ["H", 0.6667, 0.6667, 0.2618], ["H", 0.8333, 0.0, 0.2618], ["H", 0.6667, 0.1667, 0.2618], ["H", 0.8333, 0.5, 0.2618], ["H", 0.0, 0.8333, 0.2618], ["H", 0.0, 0.3333, 0.2618], ["O", 0.8368, 0.5439, 0.7977], ["O", 0.9671, 0.3807, 0.8094], ["Ti", 0.0634, 0.3368, 0.8418], ["Ti", 0.3509, 0.5085, 0.675], ["O", 0.2274, 0.4832, 0.7549], ["Ti", 0.433, 0.4899, 0.8207], ["O", 0.3348, 0.171, 0.963], ["O", 0.6766, 0.3599, 0.7544], ["O", 0.1749, 0.183, 0.9193], ["O", 0.9899, 0.5076, 0.755], ["O", 0.1601, 0.8862, 0.7506], ["Ti", 0.3296, 0.0236, 0.6775], ["O", 0.703, 0.8457, 0.7407], ["O", 0.8535, 0.1746, 0.6439], ["O", 0.3755, 0.1227, 0.7112], ["O", 0.0233, 0.5135, 0.9638], ["O", 0.9712, 0.9782, 0.6447], ["O", 0.3416, 0.1528, 0.6472], ["O", 0.1859, 0.9972, 0.8489], ["Ti", 0.4443, 0.1686, 0.8326], ["O", 0.2594, 0.2127, 0.7569], ["O", 0.6726, 0.681, 0.9109], ["O", 0.3421, 0.0148, 0.9168], ["O", 0.9838, 0.4798, 0.6466], ["O", 0.6466, 0.6025, 0.8147], ["Ti", 0.0139, 0.3547, 0.6736], ["O", 0.878, 0.8513, 0.853], ["Ti", 0.8272, 0.343, 0.7386], ["Ti", 0.845, 0.0328, 0.7294], ["Ti", 0.2044, 0.8616, 0.8222], ["O", 0.2183, 0.6671, 0.9099], ["O", 0.0132, 0.8061, 0.8069], ["O", 0.845, 0.6638, 0.6454], ["Ti", 0.8302, 0.0155, 0.6669], ["O", 0.4776, 0.0816, 0.864], ["O", 0.4035, 0.3208, 0.8343], ["O", 0.8128, 0.4651, 0.91], ["Ti", 0.3398, 0.3438, 0.9344], ["Ti", 0.8342, 0.6914, 0.8295], ["O", 0.3197, 0.6535, 0.9644], ["O", 0.8682, 0.3121, 0.8608], ["O", 0.0051, 0.3373, 0.9186], ["Ti", 0.3789, 0.9176, 0.8852], ["O", 0.4919, 0.8321, 0.8949], ["Ti", 0.9951, 0.8191, 0.6719], ["Ti", 0.1716, 0.5365, 0.9387], ["O", 0.1582, 0.848, 0.6466], ["O", 0.4697, 0.4924, 0.6465], ["Ti", 0.5171, 0.1628, 0.9376], ["O", 0.8456, 0.5604, 0.8528], ["Ti", 0.8356, 0.3172, 0.9014], ["O", 0.1591, 0.4842, 0.8662], ["O", 0.3241, 0.4939, 0.9142], ["O", 0.5093, 0.6861, 0.694], ["Ti", 0.1621, 0.9898, 0.9363], ["Ti", 0.4978, 0.8541, 0.6749], ["Ti", 0.3295, 0.3932, 0.7457], ["O", 0.8503, 0.3734, 0.6985], ["Ti", 0.9912, 0.1673, 0.9366], ["O", 0.9519, 0.1633, 0.6938], ["Ti", 0.0391, 0.9989, 0.8689], ["O", 0.1674, 0.4784, 0.6925], ["O", 0.4955, 0.4865, 0.963], ["O", 0.1591, 0.8578, 0.9635], ["O", 0.485, 0.9924, 0.6465], ["O", 0.8306, 0.1822, 0.7485], ["O", 0.8192, 0.6534, 0.964], ["O", 0.228, 0.4378, 0.8127], ["O", 0.6513, 0.3305, 0.9632], ["O", 0.6603, 0.8415, 0.9629], ["O", 0.2692, 0.7988, 0.8549], ["Ti", 0.6835, 0.7159, 0.7122], ["O", 0.0179, 0.0191, 0.9627], ["O", 0.6816, 0.3646, 0.647], ["O", 0.8378, 0.853, 0.6914], ["O", 0.7947, 0.661, 0.7513], ["O", 0.0511, 0.1726, 0.855], ["O", 0.1755, 0.3412, 0.9632], ["O", 0.1369, 0.9751, 0.6926], ["O", 0.8614, 0.1642, 0.9643], ["O", 0.9636, 0.6727, 0.6947], ["O", 0.6657, 0.8645, 0.6441], ["O", 0.8638, 0.0299, 0.9105], ["O", 0.3578, 0.6771, 0.6475], ["Ti", 0.3297, 0.6108, 0.883], ["Ti", 0.1326, 0.5095, 0.7847], ["O", 0.6811, 0.9833, 0.6934], ["O", 0.4401, 0.5986, 0.8524], ["O", 0.0021, 0.0296, 0.7397], ["O", 0.3709, 0.8785, 0.6942], ["Ti", 0.7955, 0.5035, 0.6761], ["Ti", 0.8194, 0.4065, 0.8293], ["Ti", 0.6724, 0.5087, 0.7737], ["O", 0.0523, 0.9098, 0.9049], ["O", 0.3654, 0.4065, 0.7063], ["O", 0.3568, 0.0174, 0.8061], ["O", 0.4809, 0.4809, 0.7738], ["Ti", 0.1926, 0.0502, 0.7323], ["O", 0.5057, 0.0278, 0.9642], ["O", 0.6326, 0.2822, 0.8211], ["O", 0.6579, 0.1662, 0.9142], ["Zr", 0.6874, 0.5248, 0.9328], ["Zr", 0.6695, 0.8556, 0.9195], ["Zr", 0.0022, 0.7052, 0.7654], ["O", 0.1709, 0.6929, 0.7947], ["O", 0.6808, 0.5412, 0.6983], ["O", 0.4909, 0.3312, 0.9182], ["O", 0.1667, 0.3543, 0.6465]]}, "structure_after_r2scan": {"lattice_angstrom": [[9.228, 5.328, 0.0], [-9.228, 5.328, 0.0], [0.0, 0.0, 44.961]], "sites_fractional": [["Si", 0.996, 0.496, 0.6103], ["Si", 0.165, 0.8341, 0.6095], ["Si", 0.9957, 0.9965, 0.6084], ["Si", 0.1654, 0.3344, 0.6095], ["Si", 0.3349, 0.6666, 0.6105], ["Si", 0.3338, 0.1633, 0.6111], ["Si", 0.493, 0.4961, 0.6102], ["Si", 0.664, 0.8357, 0.6079], ["Si", 0.4966, 0.9984, 0.6097], ["Si", 0.6669, 0.3372, 0.6108], ["Si", 0.832, 0.6641, 0.6086], ["Si", 0.8343, 0.1677, 0.6074], ["C", 0.1654, 0.6653, 0.5975], ["C", 0.3317, 0.9985, 0.5953], ["C", 0.1662, 0.1659, 0.5971], ["C", 0.3309, 0.4998, 0.5953], ["C", 0.497, 0.8331, 0.595], ["C", 0.4983, 0.3322, 0.5965], ["C", 0.6636, 0.6651, 0.5968], ["C", 0.8321, 0.0, 0.594], ["C", 0.6649, 0.1676, 0.5968], ["C", 0.8328, 0.4992, 0.5952], ["C", 0.9981, 0.8315, 0.5949], ["C", 0.0002, 0.334, 0.5948], ["Si", 0.1665, 0.6662, 0.5543], ["Si", 0.333, 0.9997, 0.5536], ["Si", 0.167, 0.1667, 0.5542], ["Si", 0.3328, 0.5, 0.5536], ["Si", 0.4989, 0.8331, 0.5534], ["Si", 0.4996, 0.3329, 0.5542], ["Si", 0.6658, 0.6659, 0.5539], ["Si", 0.8332, 1.0, 0.5528], ["Si", 0.6659, 0.1669, 0.554], ["Si", 0.8333, 0.4996, 0.5535], ["Si", 0.9998, 0.8329, 0.5533], ["Si", 0.0004, 0.3339, 0.5533], ["C", 0.1667, 0.5, 0.5396], ["C", 0.3333, 0.8333, 0.5396], ["C", 0.1667, 1.0, 0.5396], ["C", 0.3333, 0.3333, 0.5396], ["C", 0.5, 0.6667, 0.5396], ["C", 0.5, 0.1667, 0.5396], ["C", 0.6667, 0.5, 0.5396], ["C", 0.8333, 0.8333, 0.5396], ["C", 0.6667, 1.0, 0.5396], ["C", 0.8333, 0.3333, 0.5396], ["C", 0.0, 0.6667, 0.5396], ["C", 0.0, 0.1667, 0.5396], ["Si", 0.1667, 0.5, 0.4975], ["Si", 0.3333, 0.8333, 0.4975], ["Si", 0.1667, 1.0, 0.4975], ["Si", 0.3333, 0.3333, 0.4975], ["Si", 0.5, 0.6667, 0.4975], ["Si", 0.5, 0.1667, 0.4975], ["Si", 0.6667, 0.5, 0.4975], ["Si", 0.8333, 0.8333, 0.4975], ["Si", 0.6667, 1.0, 0.4975], ["Si", 0.8333, 0.3333, 0.4975], ["Si", 0.0, 0.6667, 0.4975], ["Si", 0.0, 0.1667, 0.4975], ["C", 0.1667, 0.6667, 0.4835], ["C", 0.3333, 0.0, 0.4835], ["C", 0.1667, 0.1667, 0.4835], ["C", 0.3333, 0.5, 0.4835], ["C", 0.5, 0.8333, 0.4835], ["C", 0.5, 0.3333, 0.4835], ["C", 0.6667, 0.6667, 0.4835], ["C", 0.8333, 0.0, 0.4835], ["C", 0.6667, 0.1667, 0.4835], ["C", 0.8333, 0.5, 0.4835], ["C", 0.0, 0.8333, 0.4835], ["C", 0.0, 0.3333, 0.4835], ["Si", 0.1667, 0.6667, 0.4415], ["Si", 0.3333, 0.0, 0.4415], ["Si", 0.1667, 0.1667, 0.4415], ["Si", 0.3333, 0.5, 0.4415], ["Si", 0.5, 0.8333, 0.4415], ["Si", 0.5, 0.3333, 0.4415], ["Si", 0.6667, 0.6667, 0.4415], ["Si", 0.8333, 0.0, 0.4415], ["Si", 0.6667, 0.1667, 0.4415], ["Si", 0.8333, 0.5, 0.4415], ["Si", 0.0, 0.8333, 0.4415], ["Si", 0.0, 0.3333, 0.4415], ["C", 1.0, 0.5, 0.4276], ["C", 0.1667, 0.8333, 0.4276], ["C", 0.0, 0.0, 0.4276], ["C", 0.1667, 0.3333, 0.4276], ["C", 0.3333, 0.6667, 0.4276], ["C", 0.3333, 0.1667, 0.4276], ["C", 0.5, 0.5, 0.4276], ["C", 0.6667, 0.8333, 0.4276], ["C", 0.5, 1.0, 0.4276], ["C", 0.6667, 0.3333, 0.4276], ["C", 0.8333, 0.6667, 0.4276], ["C", 0.8333, 0.1667, 0.4276], ["Si", 1.0, 0.5, 0.3855], ["Si", 0.1667, 0.8333, 0.3855], ["Si", 0.0, 0.0, 0.3855], ["Si", 0.1667, 0.3333, 0.3855], ["Si", 0.3333, 0.6667, 0.3855], ["Si", 0.3333, 0.1667, 0.3855], ["Si", 0.5, 0.5, 0.3855], ["Si", 0.6667, 0.8333, 0.3855], ["Si", 0.5, 1.0, 0.3855], ["Si", 0.6667, 0.3333, 0.3855], ["Si", 0.8333, 0.6667, 0.3855], ["Si", 0.8333, 0.1667, 0.3855], ["C", 0.1667, 0.6667, 0.3715], ["C", 0.3333, 0.0, 0.3715], ["C", 0.1667, 0.1667, 0.3715], ["C", 0.3333, 0.5, 0.3715], ["C", 0.5, 0.8333, 0.3715], ["C", 0.5, 0.3333, 0.3715], ["C", 0.6667, 0.6667, 0.3715], ["C", 0.8333, 0.0, 0.3715], ["C", 0.6667, 0.1667, 0.3715], ["C", 0.8333, 0.5, 0.3715], ["C", 0.0, 0.8333, 0.3715], ["C", 0.0, 0.3333, 0.3715], ["H", 0.1667, 0.6667, 0.3477], ["H", 0.3333, 0.0, 0.3477], ["H", 0.1667, 0.1667, 0.3477], ["H", 0.3333, 0.5, 0.3477], ["H", 0.5, 0.8333, 0.3477], ["H", 0.5, 0.3333, 0.3477], ["H", 0.6667, 0.6667, 0.3477], ["H", 0.8333, 0.0, 0.3477], ["H", 0.6667, 0.1667, 0.3477], ["H", 0.8333, 0.5, 0.3477], ["H", 0.0, 0.8333, 0.3477], ["H", 0.0, 0.3333, 0.3477], ["Si", 0.0039, 0.5018, 0.9998], ["Si", 0.1665, 0.8356, 0.0001], ["Si", 0.0021, 0.0004, 0.0001], ["Si", 0.1698, 0.3353, 0.0005], ["Si", 0.3331, 0.666, 0.0002], ["Si", 0.3349, 0.1668, 0.0005], ["Si", 0.5004, 0.4982, 0.9998], ["Si", 0.6665, 0.8333, 0.9996], ["Si", 0.5015, 0.0023, 0.0006], ["Si", 0.667, 0.3321, 0.0002], ["Si", 0.8327, 0.6649, 1.0], ["Si", 0.839, 0.1662, 0.0003], ["C", 0.1681, 0.6695, 0.0139], ["C", 0.3342, 0.0007, 0.0142], ["C", 0.1684, 0.1676, 0.0139], ["C", 0.3357, 0.5006, 0.0141], ["C", 0.5002, 0.834, 0.0132], ["C", 0.501, 0.3328, 0.0142], ["C", 0.6661, 0.6661, 0.0134], ["C", 0.8345, 0.998, 0.0139], ["C", 0.6709, 0.1674, 0.0136], ["C", 0.8348, 0.4988, 0.0134], ["C", 0.9989, 0.8327, 0.0137], ["C", 0.003, 0.3348, 0.014], ["Si", 0.1668, 0.6674, 0.0559], ["Si", 0.3333, 1.0, 0.0561], ["Si", 0.167, 0.1669, 0.056], ["Si", 0.3338, 0.4999, 0.056], ["Si", 0.4998, 0.8333, 0.0557], ["Si", 0.5, 0.3331, 0.0561], ["Si", 0.6663, 0.6665, 0.0557], ["Si", 0.8335, 0.9992, 0.0559], ["Si", 0.6677, 0.167, 0.0558], ["Si", 0.8336, 0.4995, 0.0557], ["Si", 0.9994, 0.8331, 0.0558], ["Si", 0.0005, 0.3336, 0.056], ["C", 0.1667, 0.5, 0.0699], ["C", 0.3333, 0.8333, 0.0699], ["C", 0.1667, 1.0, 0.0699], ["C", 0.3333, 0.3333, 0.0699], ["C", 0.5, 0.6667, 0.0699], ["C", 0.5, 0.1667, 0.0699], ["C", 0.6667, 0.5, 0.0699], ["C", 0.8333, 0.8333, 0.0699], ["C", 0.6667, 1.0, 0.0699], ["C", 0.8333, 0.3333, 0.0699], ["C", 0.0, 0.6667, 0.0699], ["C", 0.0, 0.1667, 0.0699], ["Si", 0.1667, 0.5, 0.112], ["Si", 0.3333, 0.8333, 0.112], ["Si", 0.1667, 1.0, 0.112], ["Si", 0.3333, 0.3333, 0.112], ["Si", 0.5, 0.6667, 0.112], ["Si", 0.5, 0.1667, 0.112], ["Si", 0.6667, 0.5, 0.112], ["Si", 0.8333, 0.8333, 0.112], ["Si", 0.6667, 1.0, 0.112], ["Si", 0.8333, 0.3333, 0.112], ["Si", 0.0, 0.6667, 0.112], ["Si", 0.0, 0.1667, 0.112], ["C", 0.1667, 0.6667, 0.126], ["C", 0.3333, 0.0, 0.126], ["C", 0.1667, 0.1667, 0.126], ["C", 0.3333, 0.5, 0.126], ["C", 0.5, 0.8333, 0.126], ["C", 0.5, 0.3333, 0.126], ["C", 0.6667, 0.6667, 0.126], ["C", 0.8333, 0.0, 0.126], ["C", 0.6667, 0.1667, 0.126], ["C", 0.8333, 0.5, 0.126], ["C", 0.0, 0.8333, 0.126], ["C", 0.0, 0.3333, 0.126], ["Si", 0.1667, 0.6667, 0.168], ["Si", 0.3333, 0.0, 0.168], ["Si", 0.1667, 0.1667, 0.168], ["Si", 0.3333, 0.5, 0.168], ["Si", 0.5, 0.8333, 0.168], ["Si", 0.5, 0.3333, 0.168], ["Si", 0.6667, 0.6667, 0.168], ["Si", 0.8333, 0.0, 0.168], ["Si", 0.6667, 0.1667, 0.168], ["Si", 0.8333, 0.5, 0.168], ["Si", 0.0, 0.8333, 0.168], ["Si", 0.0, 0.3333, 0.168], ["C", 1.0, 0.5, 0.1819], ["C", 0.1667, 0.8333, 0.1819], ["C", 0.0, 0.0, 0.1819], ["C", 0.1667, 0.3333, 0.1819], ["C", 0.3333, 0.6667, 0.1819], ["C", 0.3333, 0.1667, 0.1819], ["C", 0.5, 0.5, 0.1819], ["C", 0.6667, 0.8333, 0.1819], ["C", 0.5, 1.0, 0.1819], ["C", 0.6667, 0.3333, 0.1819], ["C", 0.8333, 0.6667, 0.1819], ["C", 0.8333, 0.1667, 0.1819], ["Si", 1.0, 0.5, 0.224], ["Si", 0.1667, 0.8333, 0.224], ["Si", 0.0, 0.0, 0.224], ["Si", 0.1667, 0.3333, 0.224], ["Si", 0.3333, 0.6667, 0.224], ["Si", 0.3333, 0.1667, 0.224], ["Si", 0.5, 0.5, 0.224], ["Si", 0.6667, 0.8333, 0.224], ["Si", 0.5, 1.0, 0.224], ["Si", 0.6667, 0.3333, 0.224], ["Si", 0.8333, 0.6667, 0.224], ["Si", 0.8333, 0.1667, 0.224], ["C", 0.1667, 0.6667, 0.238], ["C", 0.3333, 0.0, 0.238], ["C", 0.1667, 0.1667, 0.238], ["C", 0.3333, 0.5, 0.238], ["C", 0.5, 0.8333, 0.238], ["C", 0.5, 0.3333, 0.238], ["C", 0.6667, 0.6667, 0.238], ["C", 0.8333, 0.0, 0.238], ["C", 0.6667, 0.1667, 0.238], ["C", 0.8333, 0.5, 0.238], ["C", 0.0, 0.8333, 0.238], ["C", 0.0, 0.3333, 0.238], ["H", 0.1667, 0.6667, 0.2618], ["H", 0.3333, 0.0, 0.2618], ["H", 0.1667, 0.1667, 0.2618], ["H", 0.3333, 0.5, 0.2618], ["H", 0.5, 0.8333, 0.2618], ["H", 0.5, 0.3333, 0.2618], ["H", 0.6667, 0.6667, 0.2618], ["H", 0.8333, 0.0, 0.2618], ["H", 0.6667, 0.1667, 0.2618], ["H", 0.8333, 0.5, 0.2618], ["H", 0.0, 0.8333, 0.2618], ["H", 0.0, 0.3333, 0.2618], ["O", 0.8425, 0.5132, 0.7991], ["O", 0.9648, 0.3443, 0.8094], ["Ti", 0.0628, 0.305, 0.8417], ["Ti", 0.3431, 0.4966, 0.6738], ["O", 0.2326, 0.4619, 0.7552], ["Ti", 0.4343, 0.4607, 0.8212], ["O", 0.3359, 0.166, 0.9632], ["O", 0.6763, 0.3384, 0.7546], ["O", 0.1771, 0.1773, 0.9205], ["O", 0.9919, 0.4805, 0.7554], ["O", 0.158, 0.865, 0.7507], ["Ti", 0.3287, 0.0149, 0.676], ["O", 0.7045, 0.8216, 0.7401], ["O", 0.853, 0.1701, 0.6439], ["O", 0.3746, 0.1085, 0.7109], ["O", 0.0242, 0.5084, 0.9637], ["O", 0.9708, 0.9748, 0.6445], ["O", 0.3401, 0.1481, 0.6471], ["O", 0.1961, 0.9617, 0.8509], ["Ti", 0.4434, 0.1364, 0.8326], ["O", 0.2637, 0.1954, 0.7563], ["O", 0.6744, 0.6708, 0.9108], ["O", 0.3425, 0.0071, 0.9168], ["O", 0.9793, 0.474, 0.6467], ["O", 0.6494, 0.5675, 0.8169], ["Ti", 0.0094, 0.3465, 0.6733], ["O", 0.8849, 0.8198, 0.8534], ["Ti", 0.8256, 0.3225, 0.7381], ["Ti", 0.8444, 0.0123, 0.7285], ["Ti", 0.2123, 0.826, 0.8234], ["O", 0.2136, 0.6514, 0.909], ["O", 0.0228, 0.7747, 0.809], ["O", 0.8426, 0.6596, 0.6453], ["Ti", 0.8293, 0.009, 0.6663], ["O", 0.4813, 0.0575, 0.8646], ["O", 0.4028, 0.2893, 0.8342], ["O", 0.8185, 0.4579, 0.9107], ["Ti", 0.3425, 0.3409, 0.9347], ["Ti", 0.8387, 0.6565, 0.8309], ["O", 0.3211, 0.6508, 0.964], ["O", 0.8672, 0.2836, 0.8614], ["O", 0.0076, 0.3294, 0.9186], ["Ti", 0.3749, 0.898, 0.8867], ["O", 0.4914, 0.8206, 0.8964], ["Ti", 0.9948, 0.8125, 0.6711], ["Ti", 0.1727, 0.5271, 0.9394], ["O", 0.1578, 0.845, 0.6461], ["O", 0.4666, 0.4859, 0.6462], ["Ti", 0.5185, 0.1577, 0.9378], ["O", 0.8477, 0.525, 0.8537], ["Ti", 0.8384, 0.3082, 0.9019], ["O", 0.1548, 0.4571, 0.8653], ["O", 0.3249, 0.486, 0.9137], ["O", 0.4989, 0.6757, 0.6926], ["Ti", 0.1666, 0.9877, 0.9375], ["Ti", 0.4935, 0.8451, 0.6738], ["Ti", 0.3388, 0.3765, 0.7452], ["O", 0.8469, 0.3632, 0.6981], ["Ti", 0.9905, 0.1582, 0.9372], ["O", 0.948, 0.1554, 0.6936], ["Ti", 0.0455, 0.9701, 0.8683], ["O", 0.1631, 0.4684, 0.6926], ["O", 0.4965, 0.4827, 0.963], ["O", 0.161, 0.8543, 0.9639], ["O", 0.483, 0.9872, 0.6463], ["O", 0.8248, 0.16, 0.7476], ["O", 0.821, 0.6506, 0.9639], ["O", 0.2246, 0.4023, 0.8129], ["O", 0.6521, 0.326, 0.9633], ["O", 0.6618, 0.8356, 0.9632], ["O", 0.2814, 0.7644, 0.8558], ["Ti", 0.6744, 0.7068, 0.7083], ["O", 0.0188, 0.0143, 0.9631], ["O", 0.6801, 0.3616, 0.647], ["O", 0.8397, 0.8494, 0.6906], ["O", 0.8077, 0.6415, 0.7552], ["O", 0.055, 0.1418, 0.8548], ["O", 0.1772, 0.34, 0.9633], ["O", 0.1369, 0.9661, 0.6924], ["O", 0.8617, 0.1605, 0.9644], ["O", 0.9654, 0.6644, 0.6933], ["O", 0.6636, 0.8601, 0.6438], ["O", 0.8608, 0.0228, 0.9115], ["O", 0.355, 0.6705, 0.6471], ["Ti", 0.3216, 0.5957, 0.8812], ["Ti", 0.132, 0.4772, 0.7847], ["O", 0.6771, 0.9659, 0.6938], ["O", 0.4341, 0.5714, 0.8519], ["O", 0.0049, 0.0174, 0.7388], ["O", 0.3636, 0.8659, 0.693], ["Ti", 0.7963, 0.4967, 0.6756], ["Ti", 0.8188, 0.3708, 0.8292], ["Ti", 0.678, 0.4862, 0.7752], ["O", 0.0536, 0.9019, 0.906], ["O", 0.3666, 0.3984, 0.7058], ["O", 0.3597, 0.9833, 0.8066], ["O", 0.4861, 0.4619, 0.7748], ["Ti", 0.1941, 0.0308, 0.732], ["O", 0.5059, 0.0231, 0.9643], ["O", 0.6314, 0.2489, 0.8206], ["O", 0.6594, 0.161, 0.9145], ["Zr", 0.6916, 0.5174, 0.9332], ["Zr", 0.6696, 0.8442, 0.9201], ["Zr", 0.0098, 0.6809, 0.7667], ["O", 0.1775, 0.6616, 0.7955], ["O", 0.6827, 0.5374, 0.6989], ["O", 0.4924, 0.3253, 0.9183], ["O", 0.1649, 0.3506, 0.6463]]}, "definitions": "The barrier for holes is the channel's valence edge less the insulator's, and that for electrons is the insulator's conduction edge less the channel's. By our own rule, the glass's valence edge passes over one filled level for every 20 anions, which in oxides usually puts it 0.2 to 0.7 eV under the highest, and with nitrogen can put it further. Its conduction edge passes over up to as many empty levels that are spread over fewer than ten atoms.", "notes_on_the_results": {"known_limit": "Against 12 measured cases on GaN and SiC, ten of this method's conduction edges were within about 0.8 eV, as often high as low. MgO's was about 3 eV too low, and that of an oxide of Al and Ti 1.5 eV too high. So a change in the barrier for electrons between insulators was no better than predicting none. "}, "run_times": ["r²SCAN and HSE06 on the channel's crystal (8 atoms): 8 s on 16 vCPUs (Intel Xeon).", "melt, quench and vibrations of the glass with PET-MAD, 6 runs (102 atoms): 1,871 to 3,181 s each on 4 vCPUs (AMD EPYC).", "r²SCAN relaxation of the glass in the DFT code, 6 runs (102 atoms): 281 to 571 s each on 16 vCPUs (AMD EPYC, Intel Xeon).", "levels of the glass in the DFT code, once with HSE06 and twice with dielectric-dependent PBE0, 6 runs (102 atoms): 290 to 470 s each on 16 vCPUs (AMD EPYC, Intel Xeon).", "melt and quench of the insulator on the channel with PET-MAD, 10 runs (276 atoms): 709 to 1,585 s each on 16 vCPUs (AMD EPYC, Intel Xeon).", "r²SCAN relaxation of the stack in the DFT code, 10 runs (372 atoms): 201 to 613 s each on 16 vCPUs (AMD EPYC, Intel Xeon)."]}